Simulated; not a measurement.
{"formula": "LaB2O4Cl", "space_group": "P-1", "property": "surface energy and band edges", "of": {"face": "(0 0 1)", "termination": "Cl, with La at 1.91 Å beneath it as cut"}, "method": {"name": "r²SCAN on a slab, with HSE06 for the band edges that are marked so", "program": "dft", "known_error": "In our tests on ten faces, ionisation energies were on average 0.4 eV off in HSE06 and 0.8 in r²SCAN, and up to 1.1 and 1.7 too low (MgO), and seven faces' affinities 0.3 and 0.4 eV off on average, and up to 0.9 and 1.2; the surface energy is untested."}, "notes": ["The cut breaks 7.5 La–Cl (2.99 Å) bonds per nm², for the two new faces together.", "The slab is bare and stoichiometric. A learned potential (PET-OMat) chose its cut and starting positions, from which r²SCAN relaxed it, with its middle held. A reconstruction may have been missed.", "The remaining notes are on the crystal's structure and ground state.", "The gap in r²SCAN is typically 20 to 30% too narrow, by our tests."], "structure": {"cell": {"a": 4.238, "b": 6.629, "c": 8.203, "alpha": 82.04, "beta": 89.29, "gamma": 72.12}, "sites": [["La", "2i", 0.2137, 0.0321, 0.2219], ["B", "2i", 0.1662, 0.3502, 0.8539], ["B", "2i", 0.4368, 0.4378, 0.1919], ["O", "2i", 0.0992, 0.4649, 0.1756], ["O", "2i", 0.1617, 0.1547, 0.9201], ["O", "2i", 0.366, 0.7626, 0.7926], ["O", "2i", 0.4773, 0.3752, 0.8199], ["Cl", "2i", 0.1479, 0.2028, 0.543]], "relaxed_in": "r²SCAN", "starting_structure": "a measured one from the Crystallography Open Database", "slab": {"atoms": 48, "thickness_A": 24.4, "surface_cell": {"a": 4.24, "b": 6.63, "gamma": 72.1}}}, "values": {"surface_energy_J_per_m2": 0.28, "ionisation_energy_eV": 8.32, "electron_affinity_eV": 3.35, "ionisation_energy_hse06_eV": 8.92, "electron_affinity_hse06_eV": 2.26, "gap_at_face_eV": 4.97, "tensile_surface_stress_averaged_over_directions_N_per_m": 0.2, "outer_atoms_move_out_from_slab_middle_A": {"Cl": -0.04}}, "ground_state": {"method": "r²SCAN", "program": "dft", "energy_above_hull_meV_per_atom": 0, "magnetic_order": "none"}, "run_times": {"this_property": ["The learned potential PET-OMat, first guess at the structure, which DFT may not use (16 atoms): 14 s on 4 vCPUs (Intel Xeon).", "The learned potential PET-OMat, screening and relaxations of candidate slabs, 3 runs (at most 128 atoms): from 99 s (1 face) to 14 min (17 faces) on 16 vCPUs (AMD EPYC), summing to 17 min.", "r²SCAN relaxation in a fixed cell (32 atoms, 12 k-points, cell with vacuum, 7 steps): 39 s on 4 vCPUs (Intel Xeon 6975P-C).", "r²SCAN relaxation in a fixed cell, 5 runs (cell with vacuum): from 15 s (32 atoms, 8 k-points, 8 steps) to 57 s (48 atoms, 8 k-points, 10 steps) on 16 vCPUs, summing to 2.6 min.", "r²SCAN single point, 9 runs: from 11 s (16 atoms, 60 k-points) to 38 s (32 atoms, 15 k-points, cell with vacuum) on 4 vCPUs, summing to 3.5 min.", "r²SCAN single point, 3 runs (48 atoms, cell with vacuum): from 20 s (20 k-points) to 30 s (15 k-points) on 16 vCPUs (Intel Xeon), summing to 78 s.", "r²SCAN single point with band energies, 3 runs (48 atoms, cell with vacuum): from 23 s (15 k-points, bands at 35 k-points) to 50 s (20 k-points, bands at 35 k-points) on 16 vCPUs, summing to 1.7 min.", "r²SCAN single point with band energies, 2 runs (16 atoms, bands at 1 k-point): 13 s (30 k-points) and 15 s (40 k-points) on 4 vCPUs (Intel Xeon).", "HSE06 single point with band energies (16 atoms, 30 k-points, bands at 2 k-points): 31 s on 16 vCPUs (Intel Xeon).", "HSE06 single point, 3 runs (32 atoms, 6 k-points, cell with vacuum): 26 to 65 s each on 16 vCPUs (Intel Xeon), summing to 2.5 min.", "Together these used 7.3 vCPU-hours.", "These runs were for 3 cuts of its faces together."]}}